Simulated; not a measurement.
{"formula": "C11H11Br2NO5", "space_group": "P-1", "property": "Bader charges", "method": {"name": "r²SCAN+rVV10, with Bader's analysis of the density", "program": "our DFT code", "known_error": "In our tests on over 100 crystals, our DFT code's and VASP's mean charges of an element differed by 0.01 e in the median, and by about 0.3 e at most, in perchlorates, where our DFT code's match a calculation with all the electrons."}, "notes": ["Sites are numbered by element in the order of the structure's list, and are given only where an element's atoms differ by 0.05 e or more.", "A Bader charge is not an oxidation state: in a salt it's usually smaller, and in an alloy it also counts how the atoms share the space.", "Our own script averages the atoms' charges, and gives any maximum of the density on a bond between two like atoms of a non-metal or metalloid to those atoms.", "The remaining notes are on the crystal's structure and ground state.", "In a crystal of molecules, the gap in r²SCAN+rVV10 was typically 35 to 45% narrower than by G₀W₀ in our tests."], "values": {"mean_charges_e": {"C": 0.42, "H": 0.12, "O": -1.07, "N": -0.6, "Br": -0.03}, "charges_of_unlike_sites_e": {"C1": 0.44, "C2": 0.63, "C3": -0.13, "C4": 0.39, "C5": 0.6, "C6": 0.04, "C7": -0.08, "C8": 0.0, "C9": 0.65, "C10": 1.69, "C11": 0.41, "H1": 0.05, "H2": 0.05, "H3": 0.04, "H4": 0.08, "H5": 0.62, "H6": 0.09, "H7": 0.13, "H8": 0.08, "H9": 0.1, "H10": 0.06, "H11": 0.06, "O1": -0.65, "O2": -1.16, "O3": -1.17, "O4": -1.22, "O5": -1.14}, "mean_basin_volumes_Å3": {"C": 8.4, "H": 6.0, "O": 14.5, "N": 12.3, "Br": 34.6}}, "structure": {"cell": {"a": 6.376, "b": 10.411, "c": 10.999, "alpha": 64.72, "beta": 78.6, "gamma": 79.47}, "sites": [["C", "2i", -0.0189, 0.0126, 0.3223], ["C", "2i", 0.0911, 0.1972, 0.6833], ["C", "2i", 0.0885, 0.6913, 0.3631], ["C", "2i", 0.0937, 0.6261, 0.1748], ["C", "2i", 0.1464, 0.3178, 0.8264], ["C", "2i", 0.1717, 0.6025, 0.3029], ["C", "2i", 0.1988, 0.2009, 0.7752], ["C", "2i", 0.2377, 0.7146, 0.0467], ["C", "2i", 0.2769, 0.6218, 0.9708], ["C", "2i", 0.3906, 0.6524, 0.8326], ["C", "2i", 0.4158, 0.1792, 0.3542], ["H", "2i", 0.0232, 0.9255, 0.7865], ["H", "2i", 0.0831, 0.9199, 0.6228], ["H", "2i", 0.147, 0.9697, 0.3406], ["H", "2i", 0.1569, 0.8201, 0.9915], ["H", "2i", 0.2144, 0.3528, 0.9743], ["H", "2i", 0.2365, 0.4074, 0.7549], ["H", "2i", 0.3071, 0.5225, 0.3351], ["H", "2i", 0.2593, 0.2429, 0.3492], ["H", "2i", 0.3899, 0.729, 0.0688], ["H", "2i", 0.3996, 0.0668, 0.3874], ["H", "2i", 0.5029, 0.1944, 0.4219], ["O", "2i", 0.1105, 0.4862, 0.1644], ["O", "2i", 0.1538, 0.1009, 0.6263], ["O", "2i", 0.2048, 0.2694, 0.9569], ["O", "2i", 0.4128, 0.5725, 0.7754], ["O", "2i", 0.4644, 0.7791, 0.7801], ["N", "2i", 0.2097, 0.4986, 0.0389], ["Br", "2i", 0.2016, 0.6723, 0.5178], ["Br", "2i", 0.4447, 0.0728, 0.8282]], "relaxed_in": "r²SCAN+rVV10", "starting_structure": "a measured one from the Crystallography Open Database"}, "ground_state": {"method": "r²SCAN+rVV10", "program": "our DFT code", "energy_above_hull_meV_per_atom": 393, "magnetic_order": "none"}, "notes_on_the_results": {"notes": ["The basins leave out 3% of the cell, where the density is under 0.001 electrons per bohr³.", "The remaining notes are on the crystal's structure and ground state.", "Its volume ends 6% smaller than in the measured structure from which it began. The calculation leaves out thermal and zero-point expansion."]}, "run_times": {"this_property": ["Our DFT code, r²SCAN+rVV10 single point with Bader charges (60 atoms, 72 k-points): 66 s on 16 vCPUs (Intel Xeon)."]}}